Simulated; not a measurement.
{"formula": "K2TlVSe4", "space_group": "I-42m", "property": "band gap", "method": {"name": "HSE06, without phonons or spin–orbit coupling, but for the values that name the coupling", "program": "dft", "known_error": "We have no test on such crystals, and in our tests on other compounds of early transition metals HSE06 was usually wider than the measured gap, mostly an edge of absorption, by 0.4 to 1.0 eV."}, "notes": ["The change that spin–orbit coupling makes to the gap is from HSE06 made self-consistent with it.", "Coordinates of k are in the reciprocal axes of the conventional cell."], "structure": {"cell": {"a": 7.832, "c": 7.693}, "sites": [["K", "4c", 0, 0.5, 0], ["Tl", "2a", 0, 0, 0], ["V", "2b", 0, 0, 0.5], ["Se", "8i", 0.1646, 0.1646, 0.3201]], "relaxed_in": "r²SCAN+rVV10", "starting_structure": "a calculated one from the Open Quantum Materials Database"}, "values": {"band_gap_eV": 2.12, "gap_type": "indirect, but nearly direct", "valence_top_at": "zone-boundary point k = (0.5, 0, 0.5)", "conduction_bottom_at": "zone-boundary point k = (1, 0, 0)", "least_direct_gap_eV": 2.15, "least_direct_gap_at": "zone-boundary point k = (1, 0, 0)", "band_gap_with_spin_orbit_eV": 2.08, "gap_type_with_spin_orbit": "direct, or nearly so", "least_direct_gap_with_spin_orbit_eV": 2.08}, "ground_state": {"method": "r²SCAN+rVV10", "program": "dft", "energy_above_hull_meV_per_atom": 19, "band_gap_eV": 1.45, "band_gap_with_spin_orbit_eV": 1.4, "magnetic_order": "none"}, "run_times": {"this_property": ["HSE06 single point (8 atoms, 4×4×4 k-mesh): 14 s on 16 vCPUs (Intel Xeon).", "HSE06 single point with band energies (8 atoms, 3×3×3 k-mesh, bands at 2 k-points): 12 s on 16 vCPUs (Intel Xeon).", "HSE06+SOC single point with band energies (8 atoms, 3×3×3 k-mesh, bands at 2 k-points): 1.8 min on 16 vCPUs (Intel Xeon).", "Together these used 35 vCPU-minutes."]}}